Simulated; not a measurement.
{"formula": "KCu(CO3)2", "space_group": "R-3", "property": "orbital make-up of the electronic states", "method": {"name": "r²SCAN, with Löwdin's projections of the states", "program": "our DFT code", "known_error": "In our tests on 61 crystals, our DFT code and VASP agreed within 0.05 eV on a centre and 1 point on a share nine times in ten, but another choice of orbitals often changes a share by 10 to 60% of itself, and typically moves a centre by 0.1 eV, or by 0.3 for an early metal's d and 0.7 for a metal's p."}, "notes": ["Our DFT code projects the states on free atoms' orbitals, made orthogonal by Löwdin's method, and our own script averages over energy, so counts and shares are approximate.", "A shell's centre is the mean energy of the middle 80% of its filled states, over all its element's atoms, and its marks are the means around their 10% and 90% points. Its count includes its share of the bonds, so a formally empty shell has one too.", "What a shell has below the lowest energy that is counted, as in the 2s bands of N, O and F, is left out, so its count can be short.", "Energies are from the valence-band top, and states are counted down to −12 eV, or −17 for K 3p. A shell may have gaps between its marks, so its centre is a mean and needn't be a level. Weight in a distant band can pull a mark far out, and the centre too.", "The shares of the highest filled and the lowest empty state are means over any states that are degenerate with them. Those within 0.3 eV can differ, since a flatter band nearby can outweigh that state.", "The rest of the states lies in shells that aren't named, such as most elements' outer s, or in no orbital, as between the atoms. Most metals' empty p shells aren't projected on, so their neighbours' counts and shares take in part of that weight.", "The remaining notes are on the crystal's structure and ground state.", "r²SCAN can choose the wrong magnetic order, or give one to a crystal that really has none."], "caution": "The crystal's structure or ground state is in some doubt; see the notes after the results.", "values": {"filled_shells": {"K 3p": {"electrons_per_atom": 6.0, "centre_eV": -11.23, "lower_mark_eV": -11.3, "upper_mark_eV": -11.1}, "Cu 3d": {"electrons_per_atom": 9.0, "centre_eV": -3.19, "lower_mark_eV": -5.7, "upper_mark_eV": -1.3}, "C 2p": {"electrons_per_atom": 1.4, "centre_eV": -6.17, "lower_mark_eV": -7.2, "upper_mark_eV": -4.1}, "O 2p": {"electrons_per_atom": 4.8, "centre_eV": -3.36, "lower_mark_eV": -7.6, "upper_mark_eV": -0.7}}, "shares_within_0.3_eV_of_the_valence_band_top_percent": {"O 2p": 90, "Cu 3d": 8, "the rest": 2}, "shares_within_0.3_eV_of_the_conduction_band_bottom_percent": {"O 2p": 50, "Cu 3d": 45, "C 2p": 1, "the rest": 4}, "shares_of_the_highest_filled_state_percent": {"O 2p": 88, "Cu 3d": 11, "the rest": 1}, "shares_of_the_lowest_empty_state_percent": {"Cu 3d": 51, "O 2p": 43, "C 2p": 1, "the rest": 5}, "other_spins_edge_below_the_valence_band_top_eV": 0.02, "other_spins_edge_above_the_conduction_band_bottom_eV": 4.56, "top_and_bottom_have_opposite_spins": true}, "structure": {"cell": {"a": 4.733, "c": 18.477}, "sites": [["K", "3a", 0, 0, 0], ["Cu", "3b", 0, 0, 0.5], ["C", "6c", 0, 0, 0.2262], ["O", "18f", 0.0373, 0.2877, 0.2286]], "relaxed_in": "r²SCAN", "starting_structure": "a calculated one from the Alexandria database"}, "ground_state": {"method": "r²SCAN", "program": "our DFT code", "energy_above_hull_meV_per_atom": 13, "magnetic_order": "ferromagnetic", "kind_of_order_is_decided_in_this_method": false}, "notes_on_the_results": {"notes": ["The highest energy at which K 3p holds most of the states is −11.08 eV, and the next band begins 1.55 eV above that.", "The remaining notes are on the crystal's structure and ground state.", "The magnetic order is undecided, since the lowest states are too close to rank with confidence.", "Without a U, the gap in r²SCAN of a compound with moments on an open d shell can be several times too narrow."]}, "run_times": {"this_property": ["Our DFT code, r²SCAN single point with density of states (10 atoms, 6×6×6 k-mesh, 14×14×14 k-mesh for the density of states, spin-polarised): 45 s on 16 vCPUs (Intel Xeon)."]}}